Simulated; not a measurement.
{"formula": "La12Fe6In", "space_group": "Im-3", "property": "orbital make-up of the electronic states", "method": {"name": "r²SCAN, with Löwdin's projections of the states", "program": "our DFT code", "known_error": "In our tests on 61 crystals, our DFT code and VASP agreed within 0.05 eV on a centre and 1 point on a share nine times in ten, but another choice of orbitals often changes a share by 10 to 60% of itself, and typically moves a centre by 0.1 eV, or by 0.3 for an early metal's d and 0.7 for a metal's p."}, "notes": ["Our DFT code projects the states on free atoms' orbitals, made orthogonal by Löwdin's method, and our own script averages over energy, so counts and shares are approximate.", "A shell's centre is the mean energy of the middle 80% of its filled states, over all its element's atoms, and its marks are the means around their 10% and 90% points. Its count includes its share of the bonds, so a formally empty shell has one too.", "Energies are from the Fermi level, and states are counted down to −12 eV, or −17 for La 5d, In 5s and In 5p. A shell may have gaps between its marks, so its centre is a mean and needn't be a level. Weight in a distant band can pull a mark far out, and the centre too.", "Densities of states are of both spins, and are converged to about 5%, except beside narrow peaks and in dips. Those at the Fermi level are averaged over about 0.1 eV, so beside a steep edge they take in its tail.", "The rest of the states lies in shells that aren't named, such as most elements' outer s, or in no orbital, as between the atoms. Most metals' empty p shells aren't projected on, so their neighbours' counts and shares take in part of that weight.", "The d shell of La is wide enough to take in part of the neighbours' states, so its weight in the filled states and at the Fermi level can be too high.", "The f shell of La is empty in the free atom, so its count is mixed in from other states, and its weight in the filled states and at the Fermi level depends much on the projection.", "These states are calculated without spin–orbit coupling, which would split In 5p.", "The remaining notes are on the crystal's structure and ground state.", "r²SCAN puts the magnetic metals Cr, Fe and Co too low in energy beside many of their compounds, so one that has been made can seem unstable, most of all where that element is among its competing phases.", "r²SCAN can give a metal moments that are too large, or that the real one lacks, and can choose the wrong order."], "caution": "The crystal's structure or ground state is in some doubt; see the notes after the results.", "structure": {"cell": {"a": 10.318}, "sites": [["La", "24g", 0, 0.1951, 0.2998], ["Fe", "12e", 0.1079, 0, 0.5], ["In", "2a", 0, 0, 0]], "relaxed_in": "r²SCAN", "starting_structure": "a guess, made by putting other elements into a known structure and scaling its cell"}, "values": {"filled_shells": {"La 5d": {"electrons_per_atom": 2.3, "centre_eV": -1.39, "lower_mark_eV": -3.0, "upper_mark_eV": -0.3}, "La 4f": {"electrons_per_atom": 0.1, "centre_eV": -1.07, "lower_mark_eV": -2.7, "upper_mark_eV": -0.2}, "Fe 3d": {"electrons_per_atom": 6.8, "centre_eV": -2.23, "lower_mark_eV": -3.5, "upper_mark_eV": -0.7}, "In 5s": {"electrons_per_atom": 1.2, "centre_eV": -5.3, "lower_mark_eV": -5.5, "upper_mark_eV": -3.9}, "In 5p": {"electrons_per_atom": 2.3, "centre_eV": -1.18, "lower_mark_eV": -2.2, "upper_mark_eV": -0.4}}, "states_at_the_fermi_level_per_eV_per_atom": 0.97, "mean_states_per_eV_per_atom_in_ranges_from_the_fermi_level": {"−1.5 to 0 eV": 1.19, "−0.3 to 0 eV": 0.83, "0 to 0.3 eV": 1.0, "0 to 1.5 eV": 1.5}, "shares_at_the_fermi_level_percent": {"La 5d": 57, "Fe 3d": 21, "La 4f": 6, "In 5p": 2, "the rest": 13}, "states_at_the_fermi_level_per_eV_per_atom_of_its_element": {"La 5d": 0.87, "La 4f": 0.094, "Fe 3d": 0.66, "In 5s": 0.039, "In 5p": 0.38}}, "ground_state": {"method": "r²SCAN", "program": "our DFT code", "energy_above_hull_meV_per_atom": 148, "magnetic_order": "antiferromagnetic", "kind_of_order_is_decided_in_this_method": false}, "notes_on_the_results": {"notes": ["Within 1.5 eV of the Fermi level the density of states, per eV and atom and averaged over about 0.1 eV, is highest (2.00) at the upper end of that range. Within 1.5 eV of the Fermi level it is lowest (0.77) at −0.25 eV.", "The remaining notes are on the crystal's structure and ground state.", "The magnetic order is undecided, since the lowest states are too close to rank with confidence.", "A non-collinear magnetic order, of which none was calculated, is likely to be lower.", "In its magnetic order, a distortion strains the crystal by up to 1.1% and shifts atoms by up to 0.05 Å, which is averaged out in the structure that is given."]}, "run_times": {"this_property": ["Our DFT code, r²SCAN single point with density of states (38 atoms, 4×4×4 k-mesh, 7×7×7 k-mesh for the density of states, spin-polarised): 25 min on 16 vCPUs (Intel Xeon)."]}}